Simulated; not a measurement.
{"material": "amorphous Zn₅₀Ga₂₃Sn₁₅W₁₂ oxide", "nominal_atomic_percent": {"Ga": 9.18, "O": 60.08, "Sn": 5.99, "W": 4.79, "Zn": 19.96}, "how_its_cells_were_made": "The learned potential PET-MAD-S 1.6 cooled 6 melts of about 100 atoms (starting temperature 2900 to 3300 K) at 63 to 73 K/ps, with its pressure corrected to DFT's, to 45% of their starting temperature, and then to 300 K in a few ps. VASP, in r²SCAN+rVV10 without spin, then relaxed each glass's atoms and volume at 0 K. Springs kept the hot anions from pairing. So fast a quench leaves more disorder than a real glass has, and the composition may really crystallise or unmix.", "cell": "Number 4 of 6. One cell's values scatter about the glass's.", "atoms_in_the_cell": {"Ga": 8, "O": 58, "Sn": 6, "W": 5, "Zn": 19}, "structure": {"method": "A learned potential's quench, last relaxed in r²SCAN+rVV10 by our DFT code.", "cubic_cell_side_angstrom": 10.565, "positions_angstrom": {"Ga": [[8.69, 3.95, 3.46], [8.86, 1.52, 1.61], [4.38, 4.67, 10.02], [4.58, 7.42, 5.53], [3.32, 10.02, 4.14], [2.4, 2.1, 9.54], [0.14, 9.77, 4.94], [1.96, 7.31, 3.69]], "O": [[8.57, 6.26, 9.48], [4.26, 3.16, 5.3], [9.11, 8.02, 1.0], [3.25, 0.14, 5.89], [9.81, 5.02, 5.66], [6.67, 6.82, 0.84], [6.28, 7.49, 8.75], [3.38, 3.32, 0.13], [2.66, 0.86, 0.37], [5.13, 2.91, 2.87], [3.14, 9.49, 8.46], [6.7, 8.65, 3.18], [6.71, 9.26, 0.4], [2.54, 3.51, 2.77], [0.69, 9.65, 6.7], [8.9, 1.49, 7.71], [0.28, 1.04, 5.07], [7.68, 0.25, 2.18], [5.26, 5.77, 5.18], [8.29, 9.35, 6.76], [7.27, 0.27, 4.83], [3.71, 1.9, 8.15], [0.72, 2.82, 10.27], [0.27, 6.65, 3.3], [4.22, 4.8, 8.18], [2.48, 5.6, 4.69], [10.48, 3.79, 3.16], [8.08, 3.12, 1.9], [9.21, 8.95, 4.28], [2.62, 6.53, 2.11], [0.94, 7.04, 5.94], [3.64, 8.15, 4.16], [5.33, 1.0, 1.0], [6.11, 4.18, 10.32], [9.31, 3.88, 8.87], [5.62, 8.92, 6.0], [4.96, 0.1, 3.45], [0.45, 5.6, 0.51], [2.55, 0.95, 3.09], [7.57, 3.45, 4.81], [8.34, 5.69, 2.99], [1.45, 3.34, 5.48], [1.43, 8.97, 0.55], [8.68, 9.03, 9.32], [6.82, 4.07, 7.31], [5.21, 5.47, 2.48], [0.89, 7.41, 9.01], [3.78, 6.43, 10.24], [10.5, 1.09, 2.31], [5.97, 10.41, 8.73], [7.63, 7.1, 5.27], [1.18, 4.91, 7.72], [5.87, 1.57, 6.53], [1.01, 1.55, 8.28], [9.06, 1.25, 10.34], [4.35, 9.01, 1.37], [3.48, 7.28, 6.98], [1.48, 9.26, 3.72]], "Sn": [[4.08, 4.56, 3.91], [1.04, 2.27, 3.71], [3.69, 2.04, 1.72], [4.59, 0.07, 7.42], [1.78, 8.21, 7.43], [4.91, 3.27, 7.16]], "W": [[7.38, 9.12, 5.3], [9.98, 2.24, 9.13], [7.5, 7.68, 10.04], [1.0, 5.07, 5.98], [5.89, 10.06, 1.81]], "Zn": [[1.88, 6.99, 0.29], [1.56, 0.94, 6.58], [10.37, 8.73, 10.12], [7.46, 4.64, 9.07], [4.51, 6.86, 8.49], [3.2, 9.61, 10.39], [6.72, 6.71, 2.92], [9.68, 6.34, 1.7], [5.71, 1.71, 4.47], [7.8, 2.37, 6.41], [7.8, 10.47, 8.35], [4.44, 7.02, 1.47], [9.43, 6.79, 4.57], [1.26, 10.31, 1.88], [7.09, 5.26, 5.73], [6.34, 3.91, 1.63], [8.63, 9.11, 2.44], [1.3, 4.92, 2.13], [10.49, 5.59, 9.2]]}}, "density": {"method": "The volume that VASP's r²SCAN+rVV10 gave after the learned potential's quench.", "known_error": "It was 4% from the measured density (root mean square) in 45 oxide glasses and dense films.", "g_per_cm3": 6.14}, "thermal_conductivity": {"method": "Calculated by the harmonic theory of Allen and Feldman, in r²SCAN+rVV10 without spin, by our plane-wave PAW DFT code. That relaxed the cell's atoms again at its volume, to 0.003 eV/Å, and found its force constants by perturbation theory, at 500 eV and Γ. They were interpolated to 4×4×4 wavevectors, with the long-ranged forces of the Born charges. A mode's diffusivity sums its couplings to the others by the heat flux, and we gave that sum's delta function a Gaussian's standard deviation of 1.1 meV, which is four spacings of the lower half of the modes. The modes have Bose–Einstein statistics, and the structure is frozen at every temperature. Anharmonicity, the long free paths of sound waves, any electrons' heat and a film's interfaces are left out.", "known_error": "It usually reads low, and it failed its check on films. For about 55 bulk oxide glasses at room temperature, it gave a median 0.8 of the measured value, and 0.65 to 1.1 for eight in ten. About a quarter of those were measured as diffusivities, which we multiplied by our own heat capacities. For 19 oxide and nitride films the median was 0.8 too, but that range was 0.5 to 1.6, and it predicted the changes between one laboratory's films no better than assuming none. In–Zn and In–Ga–Zn oxides read 0.45 to 0.75, and no oxide of Hf or Zr could be checked. Other temperatures are nearly unchecked, and the cold values can be much lower still, as Si₃N₄'s was at 100 K.", "at_300_k_w_per_m_k": 0.754, "along_x_y_and_z_at_300_k_w_per_m_k": [0.768, 0.77, 0.725], "by_temperature_w_per_m_k": {"100 K": 0.428, "150 K": 0.56, "200 K": 0.649, "250 K": 0.711, "300 K": 0.754, "400 K": 0.808, "500 K": 0.838, "600 K": 0.856}}, "dielectric_response": {"method": "Perturbation theory in r²SCAN+rVV10 by our DFT code, on a shifted 2×2×2 mesh, with the ions' part from the harmonic modes at Γ. One soft mode can dominate that part in a cell.", "known_error": "These weren't themselves checked against measurements. In 356 oxide cells both constants were a median 2% above those of a method in VASP, whose static constant erred by about 25% against measured oxides. That one was 1.6 to 1.8 times too high for five of nine films with much La or Zr, and only 0.4 to 0.6 of the four highest measured constants, those of Nb₂O₅, SrTa₂O₆, LaLuO₃ and a bismuth borate.", "electronic_dielectric_constant": 4.13, "static_dielectric_constant": 14.3, "mean_born_charges_e": {"Ga": 3.04, "O": -2.08, "Sn": 4.08, "W": 5.95, "Zn": 2.22}}, "run_times": ["r²SCAN+rVV10 relaxation, perturbation theory with a field and Allen–Feldman sums in our DFT code (96 atoms): 488 s on 16 vCPUs (AMD EPYC)."]}